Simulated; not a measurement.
{"formula": "TaSeS", "space_group": "R3m", "property": "one free layer's structure and bands, and the energy to peel it off the crystal", "method": {"name": "r²SCAN+rVV10", "program": "dft", "known_error": "Layers with moments or a Hubbard U are all but untested against measurement, and in our tests of r²SCAN+rVV10 on others its exfoliation energies lay within the wide scatter of measurements for three crystals and 35% under the one measurement for a fourth, and of gapless layers only graphene has been compared, whose work function it put 0.3 eV too low."}, "notes": ["The layer is polar, so its work functions are for its lower face and then its upper one, by the heights in its structure.", "The layer's values leave out spin–orbit coupling.", "The free layer keeps the order of spins that it has within the crystal, and no other was tried.", "r²SCAN can give a metal moments that the real one lacks, so the layer's may be false, and so may the bands that it has with them.", "The shortest contact between the crystal's layers is Se–S.", "The layer was relaxed with about 14 Å of vacuum between its images, keeping its symmetry, and wasn't tested for distortions or unstable vibrations. Its cell is converged to about 0.3% by its stress, with any steps made between relaxations in fixed cells.", "The space group and the ground state are the bulk crystal's, as are the sizes of the errors in the later notes, though their warnings about the method hold for the layer too.", "The remaining notes are on the crystal's structure and ground state.", "The magnetic orders were compared without spin–orbit coupling, which is strong on Ta, and can change which is lowest."], "caution": "Some of these results are doubtful; see the notes after them.", "structure": {"free_layer": {"layer_group_in_its_standard_setting": "p3m1", "cell": {"a": 3.39, "b": 3.39, "gamma": 120.0}, "columns": ["element", "x", "y", "height_Å", "moment_within_its_sphere_μB"], "atoms": [["Ta", 0.0, 0.0, 0.104, 0.32], ["Se", 0.3333, 0.6667, -1.607, 0.01], ["S", 0.3333, 0.6667, 1.607, 0.04]], "relaxed_in": "r²SCAN+rVV10"}, "bulk_crystal": {"cell": {"a": 3.39, "c": 19.016}, "sites": [["Ta", "3a", 0, 0, 0], ["Se", "3a", 0, 0, 0.2435], ["S", "3a", 0, 0, 0.4126]], "relaxed_in": "r²SCAN+rVV10", "starting_structure": "a calculated one from the Open Quantum Materials Database"}}, "values": {"exfoliation_energy_meV_per_Å2": 22.1, "exfoliation_energy_meV_per_atom": 73, "exfoliation_energy_from_a_better_stacking_meV_per_Å2": 22.9, "layer_band_gap_eV": 0.0, "layer_states_at_fermi_level_per_eV_per_atom": 0.52, "layer_work_function_eV": [5.54, 5.76], "layer_step_in_vacuum_level_eV": 0.22, "layer_magnetic_order": "ferromagnetic", "layer_net_moment_μB_per_formula_unit": 0.71, "layer_thickness_between_outermost_nuclei_Å": 3.21, "layer_strain_when_freed_percent": 0.0, "layer_spacing_in_the_crystal_Å": 6.34, "shortest_contact_between_layers_Å": 3.69}, "ground_state": {"method": "r²SCAN+rVV10", "program": "dft", "energy_above_hull_meV_per_atom": 7, "magnetic_order": "ferromagnetic", "kind_of_order_is_decided_in_this_method": false}, "notes_on_the_results": {"notes": ["By an estimate from runs of rigid layers, the crystal would gain 0.8 meV/Å² by sliding its layers to another stacking.", "The remaining notes are on the crystal's structure and ground state.", "Another structure of this formula, one from our own calculations in space group Pmma, lies 5 meV per atom below the crystal.", "The magnetic order is undecided, since the lowest states are too close to rank with confidence. DFT often gives a metal weak moments that the real one lacks, so this one's may not be real."]}, "run_times": {"this_property": ["r²SCAN+rVV10 single point, 6 runs (3 atoms, spin-polarised): from 12 s (256 k-points, cell with vacuum) to 86 s (2,816 k-points) on 4 vCPUs (AMD EPYC), summing to 5.1 min.", "r²SCAN+rVV10 single point (3 atoms, 2,816 k-points, spin-polarised): 41 s on 16 vCPUs (AMD EPYC).", "r²SCAN+rVV10 relaxation in a fixed cell, 2 runs (3 atoms, 256 k-points, spin-polarised, cell with vacuum, 4 steps): 9 to 10 s each on 16 vCPUs (AMD EPYC).", "r²SCAN+rVV10 single point with band energies (3 atoms, 256 k-points, bands at 168 k-points, spin-polarised, cell with vacuum): 10 s on 16 vCPUs (AMD EPYC).", "r²SCAN+rVV10 single point with band energies (3 atoms, 256 k-points, bands at 98 k-points, spin-polarised, cell with vacuum): 23 s on 4 vCPUs (AMD EPYC).", "Together these used 41 vCPU-minutes."]}}